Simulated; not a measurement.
{"formula": "NaN2HO6", "space_group": "C2/c", "property": "electric field gradients and quadrupole couplings", "method": {"name": "r²SCAN", "program": "dft", "known_error": "In our tests on 74 crystals, 83 quadrupole couplings of various elements lay typically 10% from the measured ones, and within 25% four times in five, though small ones can be far off."}, "notes": ["The gradients are for atoms at rest. Vzz is the tensor's principal value of largest size. A coupling is the size of eQVzz/h, for the isotope's tabulated quadrupole moment Q (Stone, IAEA, INDC(NDS)-0833, 2021). A site's number counts its element's sites in the structure's order.", "Our tests had no ²H, and no ¹⁴N in a molecule. Where water or a CH₃, NH₃ or NH₄ group turns, a measured coupling is an average, and can be far smaller.", "The remaining notes are on the crystal's structure and ground state.", "The gap in r²SCAN is typically 20 to 30% too narrow, by our tests."], "caution": "Some of these results are doubtful; see the notes after them.", "structure": {"cell": {"a": 10.496, "b": 7.831, "c": 7.132, "beta": 129.5}, "sites": [["Na", "4e", 0, 0.1776, 0.25], ["N", "8f", 0.2212, 0.4449, 0.8627], ["H", "4e", 0, 0.6556, 0.25], ["O", "8f", 0.1095, 0.3274, 0.7375], ["O", "8f", 0.1415, 0.0803, 0.0757], ["O", "8f", 0.1872, 0.4238, 0.418]], "relaxed_in": "r²SCAN", "starting_structure": "a calculated one from the Alexandria database"}, "values": {"sites": {"Na": {"Vzz_1e21_V_per_m2": 0.45, "asymmetry": 0.48, "Vzz_axis": "at 82° to its shortest bond (to O)", "isotope": "23Na", "quadrupole_coupling_size_MHz": 1.14, "highest_NQR_line_MHz": 0.591}, "N": {"Vzz_1e21_V_per_m2": 1.09, "asymmetry": 0.04, "isotope": "14N", "quadrupole_coupling_size_MHz": 0.538, "highest_NQR_line_MHz": 0.41}, "H": {"Vzz_1e21_V_per_m2": 0.24, "asymmetry": 0.63, "isotope": "2H", "quadrupole_coupling_size_MHz": 0.016, "highest_NQR_line_MHz": 0.015}, "O1": {"Vzz_1e21_V_per_m2": 22.1, "asymmetry": 0.3, "isotope": "17O", "quadrupole_coupling_size_MHz": 13.7, "highest_NQR_line_MHz": 4.04}, "O2": {"Vzz_1e21_V_per_m2": -20.6, "asymmetry": 0.99, "isotope": "17O", "quadrupole_coupling_size_MHz": 12.8, "highest_NQR_line_MHz": 3.38}, "O3": {"Vzz_1e21_V_per_m2": 21.0, "asymmetry": 0.96, "isotope": "17O", "quadrupole_coupling_size_MHz": 13.0, "highest_NQR_line_MHz": 3.46}}}, "ground_state": {"method": "r²SCAN", "program": "dft", "energy_above_hull_meV_per_atom": 25, "magnetic_order": "none"}, "notes_on_the_results": {"notes": ["Where the asymmetry is near 1, Vzz's sign and axis say little."]}, "run_times": {"this_property": ["r²SCAN single point with electric field gradients (20 atoms, 180 k-points): 9 s on 16 vCPUs (Intel Xeon)."]}}